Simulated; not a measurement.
{"formula": "NiRh4Ir", "space_group": "Cmc2_1", "property": "electric field gradients and quadrupole couplings", "method": {"name": "r²SCAN", "program": "our DFT code", "known_error": "These runs use our DFT code's usual PAW data, as the ground state did."}, "notes": ["The gradients are for atoms at rest. Vzz is the tensor's principal value of largest size. A coupling is the size of eQVzz/h, for the isotope's tabulated quadrupole moment Q (Stone, IAEA, INDC(NDS)-0833, 2021). A site's number counts its element's sites in the structure's order.", "Spin–orbit coupling is left out, which can move the gradients at and beside Ir. In our tests it moved some heavy elements' by next to nothing, and Bi's in Bi₂Se₃ by over half.", "The gradients are those of the magnetic state, whose order, uneven filling of the orbitals or slight distortion can give a site a gradient or an asymmetry that the structure's symmetry forbids. Where it makes a site's atoms differ, the largest is given. An NQR line leaves out the hyperfine field of that order, which would split it.", "The remaining notes are on the crystal's structure and ground state.", "r²SCAN can give a metal moments that are too large, or that the real one lacks, and can choose the wrong order."], "caution": "Some of these results are doubtful; see the notes after them.", "values": {"sites": {"Ni": {"Vzz_1e21_V_per_m2": 0.52, "asymmetry": 0.65, "isotope": "61Ni", "quadrupole_coupling_size_MHz": 2.04, "highest_NQR_line_MHz": 1.09}, "Rh1": {"Vzz_1e21_V_per_m2": -1.17, "asymmetry": 0.42}, "Rh2": {"Vzz_1e21_V_per_m2": 1.58, "asymmetry": 0.92}, "Rh3": {"Vzz_1e21_V_per_m2": -1.38, "asymmetry": 0.03}, "Rh4": {"Vzz_1e21_V_per_m2": 1.84, "asymmetry": 0.44}, "Ir": {"Vzz_1e21_V_per_m2": 2.68, "asymmetry": 0.89, "Vzz_axis": "at 38° to its shortest bond (to Rh)", "isotope": "191Ir", "quadrupole_coupling_size_MHz": 52.9, "highest_NQR_line_MHz": 29.7}}}, "structure": {"cell": {"a": 2.681, "b": 13.899, "c": 8.653}, "sites": [["Ni", "4a", 0, 0.1669, 0], ["Rh", "4a", 0, 0.0564, 0.2438], ["Rh", "4a", 0, 0.169, 0.4973], ["Rh", "4a", 0, 0.3864, 0.2524], ["Rh", "4a", 0, 0.4987, 0.4955], ["Ir", "4a", 0, 0.2777, 0.747]], "relaxed_in": "r²SCAN", "starting_structure": "a calculated one from the Alexandria database"}, "ground_state": {"method": "r²SCAN", "program": "our DFT code", "energy_above_hull_meV_per_atom": 49, "magnetic_order": "ferromagnetic", "kind_of_order_is_decided_in_this_method": false}, "notes_on_the_results": {"notes": ["At Ir, a coarser mesh of k-points changes the gradient by 15%.", "By Löwdin's projections in our DFT code, Ir's d orbitals hold 7.86 electrons, and dxy + dx²−y² − (dxz + dyz)/2 − dz² is +0.06, with z along the axis of Vzz. These counts move charge from anions to cations, so they compare only between sites with like neighbours, and to about 0.03 electron. A positive imbalance makes Vzz more positive, but uneven p orbitals, which aren't counted, often outweigh it.", "The gradient at Ir is less sure than the known error says.", "The gradient at Ni is less sure than the known error says. In our repeats of gradients over 0.3 × 10²¹ V/m² that passed our other checks, our DFT code's and VASP's sizes differed by over a quarter at 17 of 48 sites of Ni, against 4% of the sites of most other elements.", "At Ni, Rh1, Rh2, Rh3 and Rh4, a coarser mesh of k-points may change the gradient by up to a quarter, or by 0.04 × 10²¹ V/m² where it is small.", "Where the asymmetry is near 1, Vzz's sign and axis say little.", "The remaining notes are on the crystal's structure and ground state.", "The magnetic order is undecided, since the lowest states are too close to rank with confidence."]}, "run_times": {"this_property": ["Our DFT code, r²SCAN single point with electric field gradients (12 atoms, 1,344 k-points, spin-polarised): 4.7 min on 16 vCPUs (Intel Xeon).", "Our DFT code, r²SCAN single point with electric field gradients on a coarser k-mesh as a check (12 atoms, 540 k-points, spin-polarised): 3.4 min on 4 vCPUs (Intel Xeon).", "Our DFT code, r²SCAN single point (12 atoms, 540 k-points, spin-polarised): 2.7 min on 16 vCPUs (Intel Xeon).", "Together these used 2.2 vCPU-hours."]}}